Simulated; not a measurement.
{"formula": "Y3ZnAl2", "space_group": "P-3m1", "property": "orbital make-up of the electronic states", "method": {"name": "r²SCAN, with Löwdin's projections of the states", "program": "our DFT code", "known_error": "In our tests on 61 crystals, our DFT code and VASP agreed within 0.05 eV on a centre and 1 point on a share nine times in ten, but another choice of orbitals often changes a share by 10 to 60% of itself, and typically moves a centre by 0.1 eV, or by 0.3 for an early metal's d and 0.7 for a metal's p."}, "notes": ["Our DFT code projects the states on free atoms' orbitals, made orthogonal by Löwdin's method, and our own script averages over energy, so counts and shares are approximate.", "A shell's centre is the mean energy of the middle 80% of its filled states, over all its element's atoms, and its marks are the means around their 10% and 90% points. Its count includes its share of the bonds, so a formally empty shell has one too.", "In our tests against measurement (in arXiv:1505.05245 and arXiv:2007.11150), r²SCAN put the d states of Zn and Cd 1.6 to 3.2 eV too high.", "Energies are from the Fermi level, and states are counted down to −17 eV. A shell may have gaps between its marks, so its centre is a mean and needn't be a level. Weight in a distant band can pull a mark far out, and the centre too.", "Densities of states are of both spins, and are converged to about 5%, except beside narrow peaks and in dips. Those at the Fermi level are averaged over about 0.1 eV, so beside a steep edge they take in its tail.", "The rest of the states lies in shells that aren't named, such as most elements' outer s, or in no orbital, as between the atoms. Most metals' empty p shells aren't projected on, so their neighbours' counts and shares take in part of that weight.", "The d shell of Y is wide enough to take in part of the neighbours' states, so its weight in the filled states and at the Fermi level can be too high."], "structure": {"cell": {"a": 5.084, "c": 12.458}, "sites": [["Y", "2c", 0, 0, 0.2479], ["Y", "2d", "1/3", "2/3", 0.0837], ["Y", "2d", "1/3", "2/3", 0.586], ["Zn", "2d", "1/3", "2/3", 0.8338], ["Al", "1a", 0, 0, 0], ["Al", "1b", 0, 0, 0.5], ["Al", "2d", "1/3", "2/3", 0.3322]], "relaxed_in": "r²SCAN", "starting_structure": "a guess, made by putting other elements into a known structure and scaling its cell"}, "values": {"filled_shells": {"Y 4d": {"electrons_per_atom": 2.3, "centre_eV": -1.89, "lower_mark_eV": -4.9, "upper_mark_eV": -0.3}, "Zn 3d": {"electrons_per_atom": 9.9, "centre_eV": -7.22, "lower_mark_eV": -7.3, "upper_mark_eV": -7.2}, "Al 3p": {"electrons_per_atom": 2.4, "centre_eV": -1.96, "lower_mark_eV": -4.6, "upper_mark_eV": -0.7}}, "states_at_the_fermi_level_per_eV_per_atom": 0.47, "mean_states_per_eV_per_atom_in_ranges_from_the_fermi_level": {"−1.5 to 0 eV": 0.61, "−0.3 to 0 eV": 0.58, "0 to 0.3 eV": 0.43, "0 to 1.5 eV": 0.75}, "shares_at_the_fermi_level_percent": {"Y 4d": 75, "Al 3p": 12, "the rest": 13}, "states_at_the_fermi_level_per_eV_per_atom_of_its_element": {"Y 4d": 0.71, "Zn 3d": 0.012, "Al 3p": 0.18}}, "ground_state": {"method": "r²SCAN", "program": "our DFT code", "energy_above_hull_meV_per_atom": 15, "magnetic_order": "none"}, "notes_on_the_results": {"notes": ["Within 1.5 eV of the Fermi level the density of states, per eV and atom and averaged over about 0.1 eV, is highest (1.34) at +1.25 eV. Within 1.5 eV of the Fermi level it is lowest (0.32) at +0.45 eV."]}, "run_times": {"this_property": ["Our DFT code, r²SCAN single point with density of states (12 atoms, 192 k-points, 1,350-point k-mesh for the density of states): 21 s on 16 vCPUs (Intel Xeon)."]}}